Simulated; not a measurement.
{"formula": "Zr2CrPt", "space_group": "P4/mmm", "property": "magnetic moments under pressure", "method": {"name": "r²SCAN, from cells of slightly less and more volume with the shape and atoms relaxed, at 0 K", "program": "dft", "known_error": "In our tests of r²SCAN on three strongly magnetic metals, the net moment's fall with pressure was within 12% of the measured one in two of them, but three times too small in YFe₂, and in 29 crystals whose d ln m/d ln V was 1 or more, another meta-GGA found no magnetic order in half, and typically differed by a factor of two in the rest."}, "notes": ["The values leave out spin–orbit coupling.", "The remaining notes are on the crystal's structure and ground state.", "r²SCAN puts the magnetic metals Cr, Fe and Co too low in energy beside many of their compounds, so one that has been made can seem unstable, most of all where that element is among its competing phases.", "r²SCAN can give a metal moments that are too large, or that the real one lacks, and can choose the wrong order."], "caution": "Some of these results are doubtful; see the notes after them.", "values": {"log_moment_slope_with_log_volume": 5.12, "hydrostatic_bulk_modulus_GPa": 138}, "structure": {"cell": {"a": 3.316, "c": 6.481}, "sites": [["Zr", "2g", 0, 0, 0.2425], ["Cr", "1c", 0.5, 0.5, 0], ["Pt", "1d", 0.5, 0.5, 0.5]], "relaxed_in": "r²SCAN", "starting_structure": "a guess, made by putting other elements into a known structure and scaling its cell"}, "ground_state": {"method": "r²SCAN", "program": "dft", "energy_above_hull_meV_per_atom": 172, "magnetic_order": "ferromagnetic", "kind_of_order_is_decided_in_this_method": false}, "notes_on_the_results": {"notes": ["With 2% less and more volume (steps of 0.02 in ln V), and the shape and atoms relaxed, in the same magnetic order, the pressure changes by +2.94 and −2.58 GPa, which is a bulk modulus of 138 GPa. Each 1% of volume changes a by 0.32% and c by 0.37%.", "The integral of the spin density's size, which is 0.58 μB per atom, changes by −9.36% when squeezed and by +11.11% when stretched, so d ln m/d ln V is 5.12. The net moment changes by −0.062 and +0.082 μB per formula unit.", "Its elastic constants didn't settle whether the structure is mechanically stable, and these results are for it with its symmetry kept.", "The remaining notes are on the crystal's structure and ground state.", "The magnetic order is undecided, since the lowest states are too close to rank with confidence."]}, "run_times": {"this_property": ["r²SCAN relaxation in a fixed cell, 7 runs (4 atoms, 2,744 k-points, spin-polarised): from 12 s to 25 s (both of those: 3 steps) on 16 vCPUs, summing to 1.8 min."]}}